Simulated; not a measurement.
{"formula": "Fe2Pd6B", "space_group": "Fm-3m", "property": "orbital make-up of the electronic states", "method": {"name": "r²SCAN, with Löwdin's projections of the states", "program": "our DFT code", "known_error": "In our tests on 61 crystals, our DFT code and VASP agreed within 0.05 eV on a centre and 1 point on a share nine times in ten, but another choice of orbitals often changes a share by 10 to 60% of itself, and typically moves a centre by 0.1 eV, or by 0.3 for an early metal's d and 0.7 for a metal's p."}, "notes": ["Our DFT code projects the states on free atoms' orbitals, made orthogonal by Löwdin's method, and our own script averages over energy, so counts and shares are approximate.", "A shell's centre is the mean energy of the middle 80% of its filled states, over all its element's atoms, and its marks are the means around their 10% and 90% points. Its count includes its share of the bonds, so a formally empty shell has one too.", "Energies are from the Fermi level, and states are counted down to −12 eV, or −17 for B 2p. A shell may have gaps between its marks, so its centre is a mean and needn't be a level. Weight in a distant band can pull a mark far out, and the centre too.", "Densities of states are of both spins, and are converged to about 5%, except beside narrow peaks and in dips. Those at the Fermi level are averaged over about 0.1 eV, so beside a steep edge they take in its tail.", "The rest of the states lies in shells that aren't named, such as most elements' outer s, or in no orbital, as between the atoms. Most metals' empty p shells aren't projected on, so their neighbours' counts and shares take in part of that weight.", "The remaining notes are on the crystal's structure and ground state.", "r²SCAN puts the magnetic metals Cr, Fe and Co too low in energy beside many of their compounds, so one that has been made can seem unstable, most of all where that element is among its competing phases.", "r²SCAN can give a metal moments that are too large, or that the real one lacks, and can choose the wrong order."], "caution": "The crystal's structure or ground state is in some doubt; see the notes after the results.", "structure": {"cell": {"a": 7.951}, "sites": [["Fe", "8c", 0.25, 0.25, 0.25], ["Pd", "24e", 0.2564, 0, 0], ["B", "4a", 0, 0, 0]], "relaxed_in": "r²SCAN", "starting_structure": "a calculated one from the Alexandria database"}, "values": {"filled_shells": {"Fe 3d": {"electrons_per_atom": 6.3, "centre_eV": -3.98, "lower_mark_eV": -5.5, "upper_mark_eV": -1.1}, "Pd 4d": {"electrons_per_atom": 9.3, "centre_eV": -3.46, "lower_mark_eV": -5.7, "upper_mark_eV": -1.5}, "B 2p": {"electrons_per_atom": 2.3, "centre_eV": -5.58, "lower_mark_eV": -6.9, "upper_mark_eV": -1.7}}, "states_at_the_fermi_level_per_eV_per_atom": 0.29, "mean_states_per_eV_per_atom_in_ranges_from_the_fermi_level": {"−1.5 to 0 eV": 0.63, "−0.3 to 0 eV": 0.28, "0 to 0.3 eV": 0.5, "0 to 1.5 eV": 0.75}, "shares_at_the_fermi_level_percent": {"Fe 3d": 54, "Pd 4d": 22, "B 2p": 4, "the rest": 19}, "states_at_the_fermi_level_per_eV_per_atom_of_its_element": {"Fe 3d": 0.72, "Pd 4d": 0.097, "B 2p": 0.12}}, "ground_state": {"method": "r²SCAN", "program": "our DFT code", "energy_above_hull_meV_per_atom": 33, "magnetic_order": "antiferromagnetic"}, "notes_on_the_results": {"notes": ["Within 1.5 eV of the Fermi level the density of states, per eV and atom and averaged over about 0.1 eV, is highest (1.33) at +0.40 eV. It stays above half of that from +0.23 to +0.83 eV. Within 1.5 eV of the Fermi level it is lowest (0.27) at −0.15 eV.", "The remaining notes are on the crystal's structure and ground state.", "In its magnetic order, a distortion strains the crystal by up to 0.9% and shifts atoms by up to 0.01 Å, which is averaged out in the structure that is given."]}, "run_times": {"this_property": ["Our DFT code, r²SCAN single point with density of states (18 atoms, 245 k-points, 1,152-point k-mesh for the density of states, spin-polarised): 2.1 min on 16 vCPUs (Intel Xeon)."]}}